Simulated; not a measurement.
{"formula": "La2AlVO6", "space_group": "P2_1/c", "property": "relaxed structure and formation energy", "method": {"name": "r²SCAN+U (U = 1 eV on V)", "program": "dft", "known_error": "On oxides and halides with a U in our tests, it missed measured formation enthalpies by 0.03 eV per atom and volumes by 1% on average. Its competing phases and elements may have used any of our builds. Put on one zero, their energies agreed within 0.13 meV per atom in nine of ten, but about one magnetic run in fifty ended in another state."}, "notes": ["A learned potential took the relaxation's first steps, and DFT finished it. No distortion of lower symmetry was looked for, except any that an order of spins or orbitals brings, so the crystal may be unstable against one.", "The hull is built from a list of measured and predicted phases of these elements, in the same method. Most of those were relaxed by a learned potential and then loosely by DFT, which in a few left the potential's cell as it was.", "The energies of the metals with a U, and of O₂, F₂ and Cl₂, each have a shift that is fitted to measured formation enthalpies.", "A label such as O1 counts that element's sites, in the structure's order.", "The formation energy is relative to double hcp La, fcc Al, V's fitted energy and O₂'s fitted energy.", "Our list of phases has no other structure of this formula, so none was compared.", "In our tests on oxides, the gap in r²SCAN with a U missed measured ones by 0.5 eV on average, and was about as often too wide as too narrow.", "r²SCAN+U can choose the wrong magnetic order, or give one to a crystal that really has none."], "caution": "Some of these results are doubtful; see the notes after them.", "structure": {"cell": {"a": 5.454, "b": 5.414, "c": 9.53, "beta": 124.85}, "sites": [["La", "4e", 0.2469, 0.0123, 0.7497], ["Al", "2a", 0, 0, 0], ["V", "2d", 0.5, 0, 0.5], ["O", "4e", 0.1974, 0.2394, 0.4672], ["O", "4e", 0.2266, 0.7302, 0.4669], ["O", "4e", 0.3028, 0.0043, 0.2398]], "relaxed_in": "r²SCAN+U (U = 1 eV on V)", "before_relaxation": {"source": "a calculated one from the Alexandria database", "space_group": "P2_1/c", "cell": {"a": 5.505, "b": 5.517, "c": 9.565, "beta": 125.01}, "sites": [["La", "4e", 0.2439, 0.0281, 0.7495], ["Al", "2a", 0, 0, 0], ["V", "2d", 0.5, 0, 0.5], ["O", "4e", 0.1797, 0.2286, 0.4639], ["O", "4e", 0.2327, 0.7164, 0.4624], ["O", "4e", 0.311, 0.0081, 0.2412]]}}, "values": {"formation_energy_eV_per_atom": -3.476, "energy_above_hull_meV_per_atom": 9, "band_gap_eV": 1.29, "gap_is_direct": true, "least_direct_gap_eV": 1.29, "density_g_per_cm3": 6.5, "volume_Å3_per_atom": 11.55, "magnetic_order": "antiferromagnetic", "kind_of_order_is_decided_in_this_method": true, "net_moment_μB_per_formula_unit": 0.0, "dimensions_of_bonding": 3, "is_polar": false, "nearest_neighbours_Å": {"Al–O": 1.9, "V–O": 1.98, "La–O": 2.4}, "neighbours": {"La": "12 O at 2.40 to 3.06 Å [distorted LaO₁₂ cuboctahedron]", "Al": "6 O (2 at 1.90 and 4 at 1.91 Å) [AlO₆ octahedron]", "V": "6 O (4 at 1.98 and 2 at 2.06 Å) [VO₆ octahedron]", "O1": "1 Al at 1.91 Å, 1 V at 1.98 Å (Al–O–V 163°) and 4 La at 2.51 to 3.05 Å", "O2": "1 Al at 1.90 Å, 1 V at 1.98 Å (Al–O–V 163°) and 4 La at 2.51 to 3.04 Å", "O3": "1 Al at 1.91 Å, 1 V at 2.06 Å (Al–O–V 160°) and 3 La (1 at 2.40, 1 at 2.64 and 1 at 2.82 Å)"}, "shortest_distances_of_other_pairs_Å": {"La–Al": 3.28, "La–V": 3.29, "La–La": 3.82, "Al–V": 3.84}, "lowest_mixture_of_other_formulas": [{"formula": "LaAlO3", "space_group": "R-3c", "share_of_atoms": 0.5, "formation_energy_eV_per_atom": -3.706, "structure_is_from": "the Materials Project"}, {"formula": "LaVO3", "space_group": "Pnma", "share_of_atoms": 0.5, "formation_energy_eV_per_atom": -3.264}], "energy_above_that_mixture_meV_per_atom": 9}, "notes_on_the_results": {"notes": ["Through its 12 O, La shares faces with 6 La, 4 Al and 4 V, and corners with 12 La. Through its 6 O, Al shares faces with 8 La, and corners with 6 V. Through its 6 O, V shares faces with 8 La, and corners with 6 Al.", "Occupations of the d shells' natural orbitals, out of 1 for each spin, with U = 1 eV on V: V, majority 0.98, 0.97, 0.28, 0.22, 0.15 and minority 0.23, 0.20, 0.11, 0.08 × 2.", "The electrons with a U may settle in several states, and this is the lowest that a search found in this cell.", "The band gap is direct, at the zone-boundary point k = (0, 0, 0.5). The conduction bands are as low at Γ, to within 0.01 eV. Here k is in the reciprocal axes of the conventional cell."]}, "run_times": {"relaxation_and_ground_state": ["The learned potential PET-OMat, first guess at the structure, which DFT may not use (20 atoms): 7 s on 4 vCPUs (Intel Xeon).", "r²SCAN+U single point, 9 runs (20 atoms): from 14 s (36 k-points, light settings) to 31 s (48 k-points, spin-polarised, light settings) on 4 vCPUs (AMD EPYC), summing to 3.6 min.", "r²SCAN+U single point, 7 runs (spin-polarised, light settings): from 13 s (20 atoms, 36 k-points) to 21 s (40 atoms, 24 k-points) on 16 vCPUs (AMD EPYC), summing to 1.9 min.", "r²SCAN+U search for the lowest filling of the orbitals, 2 runs (20 atoms, 12 k-points, spin-polarised, light settings): 37 s to 1.9 min each on 4 vCPUs (AMD EPYC).", "r²SCAN+U relaxation, 4 runs (20 atoms, spin-polarised): from 23 s (36 k-points, 8 steps) to 71 s (200 k-points, 4 steps) on 16 vCPUs (AMD EPYC), summing to 2.5 min.", "r²SCAN+U single point with band energies, 2 runs (20 atoms, 200 k-points, spin-polarised): 33 s (bands at 30 k-points) and 47 s (bands at 142 k-points) on 16 vCPUs (AMD EPYC).", "Together these used 2.0 vCPU-hours."]}}